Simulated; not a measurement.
{"formula": "ZnInGaO4", "space_group": "R3m", "property": "point defect", "of": {"defect": "Gd on Ga's site"}, "method": {"name": "r²SCAN supercell at one k-point, searched from several starting structures in PBEsol, relaxed in VASP, given its energies by single points in our DFT code, corrected for its size, and set against HSE06's band edges, with VASP's changes of energy in a larger supercell of 175 atoms, with the 4f electrons of Gd held in the core, as many as Gd³⁺ has, but only in VASP", "program": "VASP 6.6.1 for the supercells' structures, with our DFT code for their energies, our DFT code for the band edges and the permittivity, and pydefect 0.10.1 for the correction", "known_error": "This sort of defect wasn't checked systematically, but donors' levels deeper than 0.1 eV were 0.4 eV from measured ones on average, and anion vacancies' 0.6 eV; any level at which the 4f shell of Gd gains or loses an electron is missing, and so is any charge that needs one; formation energies were 0.5 eV off for Schottky and Frenkel pairs, nearly all in halides, and a like calculation of neutral oxygen vacancies was 0.8 eV off; those tests had no larger supercell. All those tests but the oxygen vacancies' had VASP's energies for the supercells, and not our DFT code's. The cells weren't relaxed again in our DFT code, which would usually change the energies only slightly."}, "notes": ["Charges from +2 to −2 were calculated, in a supercell of 63 atoms whose images lie 9.9 Å apart. There, at one mean-value k-point, away from Γ, VASP relaxed 21 defect structures with PBEsol, and then, with r²SCAN, the best at each charge that the defect held. A relaxation stops, often at its first step in the second functional, once it is predicted to gain under 4 meV more in the first or 8 meV in the second, and that gain is counted. One that runs out of steps may have up to 50 meV left. The size correction (after Kumagai and Oba) uses a static permittivity of 9.4 to 13.0 by axis.", "O₂ is taken as no richer than at 1000 K and 1 bar, and all else is at 0 K.", "An electron that might trap itself beside it wasn't sought. Only the nearest neighbours are listed, so longer bonds may be left out. HSE06 often makes so wide a gap too narrow, by a few tenths of an eV or, in the widest, by over 2 eV, so levels may lie further from one edge or both than is given, and one just inside the true gap may be missed. The edges' error also passes into the formation energies of charged states, and of those with a shallow or localised carrier.", "The remaining notes are on the crystal's structure and ground state.", "The gap of an oxide of Zn, Cd, In or tetravalent Sn in r²SCAN is often half the real one."], "caution": "Some of these results are doubtful; see the notes after them.", "values": {"host_band_gap_eV": 3.01, "stable_charges": null, "transition_levels": null, "formation_energy_with_fermi_level_at_valence_band_top_eV": {"0": 1.43}, "formation_energy_with_fermi_level_in_mid_gap_eV": 1.43, "growth_for_these_energies": {"favours_the_defect": "most", "chemical_potentials_from_elements_at_0_K_eV": {"Gd": -7.8, "Ga": -3.76}, "in_equilibrium_with": ["the phases into which the crystal would decompose, in its place", "solid ZnO from the Materials Project", "solid ZnGa₂O₄ from the Materials Project", "solid Gd₃Ga₅O₁₂ from the Materials Project"]}}, "structure": {"cell": {"a": 3.311, "c": 25.764}, "sites": [["Zn", "3a", 0, 0, 0], ["In", "3a", 0, 0, 0.2157], ["Ga", "3a", 0, 0, 0.4316], ["O", "3a", 0, 0, 0.0977], ["O", "3a", 0, 0, 0.3553], ["O", "3a", 0, 0, 0.5074], ["O", "3a", 0, 0, 0.9235]], "relaxed_in": "r²SCAN", "starting_structure": "a calculated one from the Materials Project"}, "ground_state": {"method": "r²SCAN", "program": "our DFT code", "energy_above_hull_meV_per_atom": 22, "magnetic_order": "none"}, "notes_on_the_results": {"notes": ["Aligned by the mean electrostatic potential, HSE06's valence-band top lies 0.96 eV below r²SCAN's, and its conduction-band bottom 0.29 eV above r²SCAN's, whose gap is 1.76 eV with the supercell's settings. Unless it is said below, a deep level stays put while those edges move, so its depth changes by that edge's shift.", "The formation energies and levels are from single points in our DFT code with r²SCAN, at the same k-point, on the structures that VASP relaxed: the perfect cell's and the defect's at charges of +2 and 0. The elements' energies are our DFT code's too, as the chemical potentials are. The structures, the spins, the orbitals that decide which states count, the trapped hole's binding, the changes in the larger supercell and the relaxation that follows a capture are VASP's. So are r²SCAN's own gap and band edges above. In our DFT code, Gd's seven 4f electrons are in the valence, with their spins parallel to any others.", "With r²SCAN, VASP also relaxed the states that are stable or nearly so in a larger supercell, of 175 atoms whose images lie 12.8 Å apart, and corrected them likewise. That changed their energies by −0.09 eV at +1 with the hole trapped and −0.16 eV at 0. The results include those changes, while the structures, the relaxation that follows a capture and the energy of any state that wasn't run there are the first cell's. Counting from the valence-band top, the first cell alone gave (+1/0) at 0.34 eV. Not all of that is settled. A still larger cell might move the formation energy by up to as much again, either way. In the larger cell the trapped hole kept 19% of its orbital on its leading atom, against 27% in the first. So it isn't settled that the hole traps itself, and its trapped structure may come from the first cell's small size.", "Not every state passed its checks in the larger supercell: at a charge of +1, a carrier that was held in the first cell didn't stay localised there (in the form with the hole trapped). So that cell gives no settled energy at a charge of +1. Any figure for a trapped hole that failed has the first cell's binding, and is only rough. That leaves the list of stable charges and the level (+1/0) unsettled.", "At a charge of 0, it has 5 O at 2.13 to 2.23 Å, where Ga had 5 O at 1.91 to 1.97 Å. At a charge of +1 the defect has the localised hole. 27% of its orbital is on one O, with 16% on one Zn nearby. The O's 3 bonds to Zn, of 1.99 Å, change by between −0.02 and +0.03 Å, and its bond to Ga, of 1.99 Å, lengthens by 0.18 Å. Farther out, one O at 2.66 Å moves most, by 0.15 Å.", "These energies put the crystal 22 meV per atom above its competing phases of other formulas, which is within the functional's error, so it is taken as level with them, which narrows the chemical potentials' range or fixes them.", "The following capture's numbers are only for information, and aren't settled, since the energy of one of its two charges isn't. At a charge of +1 the defect can capture an electron from the conduction-band bottom, which frees 2.72 eV. The atoms then move, and give 0.52 eV to phonons, so the emission peaks at 2.21 eV. Of that relaxation, 0.26 eV is the correction for the cell's size, mostly for the ions' polarisation beyond it. The motion and its forces are only those within the cell. By the forces that set off that motion, the phonons' mean energy is 52 meV, and so the Huang–Rhys factor is 10.0. That makes the band 0.39 eV wide at half its height in the cold, and 0.44 eV at 300 K. The two states' parabolas cross 2.3 eV up, which is the classical barrier to capture without light. Any error in HSE06's gap passes into these energies.", "In VASP the 4f electrons of Gd are held in the core, so any band edge, level or trapping that they would bring is left out.", "At a charge of +1 the hole was trapped only in the first supercell, so it may be shallow, and that charge's energy and levels aren't settled. Whether a charge more positive than 0 is stable isn't known, since that turns on an energy that this method can't give.", "These numbers aren't settled, and are only for information. The charges that came out stable are +1 and 0. With the Fermi level at the valence-band top, the formation energy came out at 2.29 eV at a charge of +2 and 1.14 eV at +1. A localised carrier's energy is from an orbital of the distorted cell without it, and moves with its band edge from r²SCAN to HSE06. Counted from the valence-band top, the runs put the level (+1/0) at 0.28 eV."]}, "run_times": {"this_property": ["Our DFT code, r²SCAN single point, 4 runs: from 4 s (7 atoms, 121 k-points) to 39 s (63 atoms, 1 k-point, spin-polarised) on 4 vCPUs, summing to 91 s.", "Our DFT code, HSE06 single point with band energies (7 atoms, 121 k-points, bands at 3 k-points): 31 s on 16 vCPUs (AMD EPYC).", "Our DFT code, r²SCAN single point with band energies (7 atoms, 432 k-points, bands at 4 k-points): 5 s on 4 vCPUs (AMD EPYC).", "Our DFT code, r²SCAN DFPT Γ-point phonons, permittivity and Born charges with their ground state (7 atoms, 256 k-points, further k-points of its own for the field's response): 15 s on 16 vCPUs (AMD EPYC).", "pydefect, finite-size charge corrections, 26 runs: 2 to 20 s each on 4 vCPUs (AMD EPYC), summing to 99 s.", "Its runs, timed or not, include those on the perfect crystal, and any on an element, but not those behind its hull of competing phases."]}}